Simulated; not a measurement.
{"formula": "BiHgSbS4", "space_group": "C2/m", "property": "Mössbauer parameters", "of": {"nucleus": "121Sb"}, "method": {"name": "r²SCAN+rVV10", "program": "dft", "known_error": "In our tests its isomer shifts missed 16 measured ones by 0.5 mm/s on average, and its quadrupole couplings missed 83 measured ones of various elements, three of them Sb's, by 10% in the median."}, "notes": ["The parameters are for atoms at rest. Velocities are for the γ ray of 37.13 keV. The coupling is eQVzz, for the ground level's tabulated quadrupole moment Q of −543 mb (Stone, IAEA, INDC(NDS)-0833, 2021).", "The isomer shift is against InSb, from the density at the nucleus by a straight line that is fitted to the measured shifts of 16 sites. In our tests that line put InSb itself at +0.47 mm/s, and not at zero. How well it ranks similar crystals hasn't been tested.", "Spin–orbit coupling is left out, which can move the gradients at and beside Bi, Hg and Sb. In our tests it moved some heavy elements' by next to nothing, and Bi's in Bi₂Se₃ by over half.", "The remaining notes are on the crystal's structure and ground state.", "Without spin–orbit coupling, the gap in r²SCAN+rVV10 of a compound of Pb, Bi or Po can be far wider than the real one, as it is in PbTe and Bi₂Te₃.", "With spin–orbit coupling a gap in r²SCAN+rVV10 is usually too narrow, so it needn't be nearer the real one than the gap without."], "values": {"sites": {"Sb": {"isomer_shift_mm_per_s": -6.93, "quadrupole_coupling_mm_per_s": 9.03, "Vzz_1e21_V_per_m2": -20.6, "asymmetry": 0.03, "Vzz_axis": "towards a neighbouring S"}}}, "structure": {"cell": {"a": 14.295, "b": 4.007, "c": 14.074, "beta": 118.98}, "sites": [["Bi", "4i", 0.2254, 0, 0.368], ["Hg", "2a", 0, 0, 0], ["Hg", "2c", 0, 0, 0.5], ["Sb", "4i", 0.3487, 0, 0.1325], ["S", "4i", 0.006, 0, 0.8349], ["S", "4i", 0.1564, 0, 0.6714], ["S", "4i", 0.306, 0, 0.9386], ["S", "4i", 0.3742, 0, 0.572]], "relaxed_in": "r²SCAN+rVV10", "starting_structure": "a calculated one, made by putting other elements into a structure from the Materials Project or the Crystallography Open Database and relaxing it with the learned potential PET-OMat"}, "ground_state": {"method": "r²SCAN+rVV10", "program": "dft", "energy_above_hull_meV_per_atom": 5, "magnetic_order": "none"}, "notes_on_the_results": {"notes": ["By Löwdin's projections, Sb's valence shell holds 1.90 s and 2.32 p electrons, of which the p orbital along the axis of Vzz holds 0.85 electrons, and the two across it 0.73 each on average. These counts move charge from anions to cations, so they compare only between sites with like neighbours, and to about 0.03 electron. In our tests an imbalance of under 0.2 electron followed the gradient poorly. In a few test crystals an s electron was worth about −19 mm/s of shift, and a p electron +1."]}, "run_times": {"this_property": ["r²SCAN+rVV10 single point with electric field gradients (14 atoms, 135 k-points): 18 s on 16 vCPUs (Intel Xeon).", "r²SCAN+rVV10 single point (14 atoms, 135 k-points): 26 s on 16 vCPUs (Intel Xeon).", "Together these used 12 vCPU-minutes."]}}